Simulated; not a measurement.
{"formula": "Hg3HfO2F6", "space_group": "R-3m", "property": "electric field gradients and quadrupole couplings", "method": {"name": "r²SCAN+rVV10", "program": "dft", "known_error": "These runs use's own PAW data, which differ from the ground state's."}, "notes": ["The gradients are for atoms at rest. Vzz is the tensor's principal value of largest size. A coupling is the size of eQVzz/h, for the isotope's tabulated quadrupole moment Q (Stone, IAEA, INDC(NDS)-0833, 2021).", "Spin–orbit coupling is left out, which can move the gradients at and beside Hg and Hf. In our tests it moved some heavy elements' by next to nothing, and Bi's in Bi₂Se₃ by over half.", "We haven't compared a gradient at Hg with measurement, so the known error doesn't cover it.", "The remaining notes are on the crystal's structure and ground state.", "The gap of a halide in r²SCAN+rVV10 is typically 25 to 35% too narrow, by our tests."], "structure": {"cell": {"a": 7.277, "c": 11.59}, "sites": [["Hg", "9d", 0.5, 0, 0.5], ["Hf", "3b", 0, 0, 0.5], ["O", "6c", 0, 0, 0.1777], ["F", "18h", 0.1288, 0.8712, 0.6001]], "relaxed_in": "r²SCAN+rVV10", "starting_structure": "a calculated one, made by putting other elements into a structure from the Materials Project or the Crystallography Open Database and relaxing it with the learned potential PET-OMat"}, "values": {"sites": {"Hg": {"Vzz_1e21_V_per_m2": -46.0, "asymmetry": 0.13, "Vzz_axis": "at right angles to c (towards a neighbouring O)", "isotope": "201Hg", "quadrupole_coupling_size_MHz": 430, "highest_NQR_line_MHz": 216}, "Hf": {"Vzz_1e21_V_per_m2": -3.26, "asymmetry": 0.0, "isotope": "177Hf", "quadrupole_coupling_size_MHz": 266, "highest_NQR_line_MHz": 57.0}, "O": {"Vzz_1e21_V_per_m2": -17.2, "asymmetry": 0.0, "isotope": "17O", "quadrupole_coupling_size_MHz": 10.6, "highest_NQR_line_MHz": 3.19}, "F": {"Vzz_1e21_V_per_m2": 1.89, "asymmetry": 0.15}}}, "ground_state": {"method": "r²SCAN+rVV10", "program": "dft", "energy_above_hull_meV_per_atom": 16, "magnetic_order": "none"}, "notes_on_the_results": {"notes": ["Among the atoms of Hg, Vzz lies along 3 different directions.", "The remaining notes are on the crystal's structure and ground state.", "The crystal lies 16 meV per atom above another structure of this formula, one built by analogy with a form of Hg₃TiO₂F₆, in space group P-3m1."]}, "run_times": {"this_property": ["r²SCAN+rVV10 single point with electric field gradients (12 atoms, 200 k-points): 19 s on 4 vCPUs (Intel Xeon)."]}}